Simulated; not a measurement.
{"series": "Loss of OMe from MBr(OMe)3 as a radical, in the gas", "what_changes": "the central atom, M", "about": "These values are gathered from the members' own records, and the series may have further members that aren't given here. A pair of members is compared in the methods that have both. The methods disagree on it if two put it in opposite orders, each by more than any stated margin, and it's otherwise too close to tell if one is within that margin. Signs are counted likewise. A percentage is null where the mean size is within the margin. Agreement between methods doesn't show that they're right.", "quantities": [{"quantity": "the reaction's enthalpy at 298 K, in kJ/mol", "methods_and_checks": [{"for": ["TiBr(OMe)3", "ZrBr(OMe)3", "HfBr(OMe)3"], "about": "Single points, in Gaussian bases, on PBE0-D3(BJ) structures, with shared vibrational and spin–orbit terms. CCSD(T) is in a triple-zeta basis, with MP2's correction to quadruple zeta. A member may never have been made. The check that follows covers only the members that are marked as within it. On 30 measured transition metals' bond enthalpies (nearly all to F, Cl or methyl, and none of them to Zr or Hf), ωB97M-V is off by a mean of 18 kJ/mol (4.8%), and passes the marks that were set beforehand."}, {"for": ["SiBr(OMe)3"], "about": "Single points, in Gaussian bases, on PBE0-D3(BJ) structures, with shared vibrational and spin–orbit terms. CCSD(T) is in a triple-zeta basis, with MP2's correction to quadruple zeta. A member may never have been made. The check that follows covers only the members that are marked as within it. On 36 measured main-group bond enthalpies (nearly all to H, halogens or alkyls, and none of them to Ga or In), ωB97M-V is off by a mean of 10 kJ/mol (3.1%), and passes the marks that were set beforehand."}], "members": [{"member": "TiBr(OMe)3", "note": "ωB97M-V's reaction energy is 32 kJ/mol below CCSD(T)'s 416 (both electronic), so the main value is unsure.", "ωB97M-V": 369.0, "PBE0-D3(BJ)": 371.5, "r²SCAN-D4": 395.9, "ωB97M(2)": 394.9, "CCSD(T)": 401.3}, {"member": "ZrBr(OMe)3", "ωB97M-V": 469.2, "PBE0-D3(BJ)": 454.0, "r²SCAN-D4": 450.9, "ωB97M(2)": 474.4, "CCSD(T)": 478.8}, {"member": "HfBr(OMe)3", "ωB97M-V": 491.3, "PBE0-D3(BJ)": 472.9, "r²SCAN-D4": 470.4, "ωB97M(2)": 496.2, "CCSD(T)": 506.8}, {"member": "SiBr(OMe)3", "ωB97M-V": 505.1, "PBE0-D3(BJ)": 472.5, "r²SCAN-D4": 466.7, "ωB97M(2)": 507.9, "CCSD(T)": 513.3}], "agreement": {"margin": 4.0, "all methods": {"on_each_member's_sign": {"agree": 4, "disagree": 0}, "on_each_pair's_order": {"agree": 5, "disagree": 0, "too_close_to_tell": 1}}, "PBE0-D3(BJ) against ωB97M-V": {"on_each_member's_sign": {"agree": 4, "disagree": 0}, "on_each_pair's_order": {"agree": 5, "disagree": 0, "too_close_to_tell": 1}, "mean_difference": -15.9, "mean_absolute_difference_as_percent_of_the_mean_size": 3.7, "mean_absolute_difference_in_changes_between_members_as_percent_of_their_mean_size": 25.2}, "r²SCAN-D4 against ωB97M-V": {"on_each_member's_sign": {"agree": 4, "disagree": 0}, "on_each_pair's_order": {"agree": 5, "disagree": 0, "too_close_to_tell": 1}, "mean_difference": -12.7, "mean_absolute_difference_as_percent_of_the_mean_size": 5.7, "mean_absolute_difference_in_changes_between_members_as_percent_of_their_mean_size": 46.1}, "ωB97M(2) against ωB97M-V": {"on_each_member's_sign": {"agree": 4, "disagree": 0}, "on_each_pair's_order": {"agree": 6, "disagree": 0}, "mean_difference": 9.7, "mean_absolute_difference_as_percent_of_the_mean_size": 2.1, "mean_absolute_difference_in_changes_between_members_as_percent_of_their_mean_size": 16.2}, "CCSD(T) against ωB97M-V": {"on_each_member's_sign": {"agree": 4, "disagree": 0}, "on_each_pair's_order": {"agree": 6, "disagree": 0}, "mean_difference": 16.4, "mean_absolute_difference_as_percent_of_the_mean_size": 3.6, "mean_absolute_difference_in_changes_between_members_as_percent_of_their_mean_size": 18.2}}}, {"quantity": "the length of the bond that breaks, in Å", "methods_and_checks": ["Relaxed in PBE0-D3(BJ), in the DFT code. On 33 measured gas-phase bond lengths, PBE0-D3(BJ) is off by a mean of 0.009 Å (0.5%), and passes the marks that were set beforehand."], "members": [{"member": "TiBr(OMe)3", "PBE0-D3(BJ)": 1.767}, {"member": "ZrBr(OMe)3", "PBE0-D3(BJ)": 1.904}, {"member": "HfBr(OMe)3", "PBE0-D3(BJ)": 1.896}, {"member": "SiBr(OMe)3", "PBE0-D3(BJ)": 1.613}]}]}